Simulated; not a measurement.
{"series": "AlHCl* → AlH* + Cl*, on the clean faces of conductors", "what_changes": "the face", "about": "These values are gathered from the members' own records, and the series may have further members that aren't given here. A pair of members is compared in the methods that have both. The methods disagree on it if two put it in opposite orders, each by more than any stated margin, and it's otherwise too close to tell if one is within that margin. Signs are counted likewise. A percentage is null where the mean size is within the margin. Agreement between methods doesn't show that they're right.", "quantities": [{"quantity": "the reaction's energy, in eV", "methods_and_checks": ["Plane-wave PAW DFT. rev-vdW-DF2 made the structures and vibrations, from starts that learned potentials proposed, and r²SCAN+rVV10, optB88-vdW and RPBE are single points on those structures. optB88-vdW is close kin to rev-vdW-DF2, so their agreement shows little, and RPBE has no dispersion, so it binds large fragments too weakly. A star marks what is adsorbed. Each fragment is alone in its cell on a clean face, where a film that grows is crowded and rough. Energies are electronic, with no zero-point energy unless they say so. Against 9 binding energies of H, O and small molecules on Ru, Rh and Ir, derived from measurements, the mean absolute error was 0.33 eV (29% of the mean size) in rev-vdW-DF2, 0.49 (43%) in r²SCAN+rVV10, 0.33 (29%) in optB88-vdW and 0.29 (25%) in RPBE. In rev-vdW-DF2, all of them were too strong. RPBE's error is mostly that of NH₃ and two alkanes, which it binds too weakly or not at all. In rev-vdW-DF2, 7 differences between them of over 0.2 eV (0.61 on average) were 25% off, and 100% had the right sign. So rev-vdW-DF2 missed our pass mark (0.2 eV and 25%, with differences under 50% off and 85% right in sign). Trends between faces are barely tested. No measured case had a halogen, a precursor or a large ligand, or was on Mo or a compound. In all 26 whole reactions that were checked against tabulated enthalpies (of metal halides, carbonyls and RuO₄), all four methods put the way from the gaseous precursor to the film too far uphill, by a mean 1.6 to 1.9 eV a molecule (47% to 57% of the mean size). Their spread doesn't show this error, and how it's shared among the steps is unknown."], "members": [{"member": "Al₃Sc(111)", "rev-vdW-DF2": 0.06, "r²SCAN+rVV10": 0.01, "optB88-vdW": 0.06, "RPBE": 0.22}, {"member": "Al₃Ta(110)", "rev-vdW-DF2": 0.46, "r²SCAN+rVV10": 0.67, "optB88-vdW": 0.46, "RPBE": 0.5}, {"member": "Al₃Ti(110)", "rev-vdW-DF2": 0.3, "r²SCAN+rVV10": 0.36, "optB88-vdW": 0.3, "RPBE": 0.36}, {"member": "Co(0001)", "rev-vdW-DF2": -0.28, "r²SCAN+rVV10": -0.38, "optB88-vdW": -0.22, "RPBE": -0.16}, {"member": "CoAl(110)", "rev-vdW-DF2": 0.59, "r²SCAN+rVV10": 0.64, "optB88-vdW": 0.59, "RPBE": 0.86}, {"member": "Cu(111)", "rev-vdW-DF2": 0.39, "r²SCAN+rVV10": 0.34, "optB88-vdW": 0.39, "RPBE": 0.64}, {"member": "D0₂₃-ZrAl₃(110)", "rev-vdW-DF2": -0.02, "r²SCAN+rVV10": -0.06, "optB88-vdW": 0.01, "RPBE": 0.04}, {"member": "Ir(111)", "note": "AlHCl* is 1.05 eV higher in rev-vdW-DF2 in the lowest pose found with no bond past the usual limit.", "rev-vdW-DF2": 1.09, "r²SCAN+rVV10": 1.17, "optB88-vdW": 1.13, "RPBE": 1.46}, {"member": "IrAl(110)", "note": "AlHCl* is 0.77 eV higher in rev-vdW-DF2 in the lowest pose found with no bond past the usual limit.", "rev-vdW-DF2": 1.0, "r²SCAN+rVV10": 1.15, "optB88-vdW": 0.97, "RPBE": 1.25}, {"member": "Mo(110)", "rev-vdW-DF2": -0.18, "r²SCAN+rVV10": -0.14, "optB88-vdW": -0.12, "RPBE": 0.25}, {"member": "Ni(111)", "rev-vdW-DF2": -0.22, "r²SCAN+rVV10": -0.28, "optB88-vdW": -0.15, "RPBE": -0.04}, {"member": "NiAl(100)", "rev-vdW-DF2": -0.33, "r²SCAN+rVV10": -0.3, "optB88-vdW": -0.36, "RPBE": -0.24}, {"member": "NiAl(110)", "rev-vdW-DF2": 0.6, "r²SCAN+rVV10": 0.65, "optB88-vdW": 0.59, "RPBE": 0.85}, {"member": "Ni₂Al₃(10-11)", "rev-vdW-DF2": -0.32, "r²SCAN+rVV10": -0.34, "optB88-vdW": -0.34, "RPBE": -0.19}, {"member": "Rh(111)", "note": "AlHCl* is 0.83 eV higher in rev-vdW-DF2 in the lowest pose found with no bond past the usual limit.", "rev-vdW-DF2": 0.61, "r²SCAN+rVV10": 0.65, "optB88-vdW": 0.63, "RPBE": 0.97}, {"member": "RhAl(110)", "note": "AlHCl* is 0.61 eV higher in rev-vdW-DF2 in the lowest pose found with no bond past the usual limit.", "rev-vdW-DF2": 0.67, "r²SCAN+rVV10": 0.74, "optB88-vdW": 0.64, "RPBE": 0.93}, {"member": "Ru(0001)", "rev-vdW-DF2": 0.22, "r²SCAN+rVV10": 0.23, "optB88-vdW": 0.31, "RPBE": 0.71}, {"member": "RuAl(100)", "rev-vdW-DF2": 0.17, "r²SCAN+rVV10": 0.29, "optB88-vdW": 0.14, "RPBE": 0.04}, {"member": "RuAl(110)", "rev-vdW-DF2": 0.63, "r²SCAN+rVV10": 0.7, "optB88-vdW": 0.69, "RPBE": 1.04}, {"member": "W(110)", "rev-vdW-DF2": 0.02, "r²SCAN+rVV10": 0.03, "optB88-vdW": 0.11, "RPBE": 0.45}, {"member": "γ-TiAl(110)", "rev-vdW-DF2": 0.17, "r²SCAN+rVV10": 0.25, "optB88-vdW": 0.18, "RPBE": 0.27}, {"member": "η₂-CuAl(001)", "rev-vdW-DF2": -0.11, "r²SCAN+rVV10": -0.04, "optB88-vdW": -0.13, "RPBE": 0.02}, {"member": "θ-CuAl₂(001)", "rev-vdW-DF2": 0.02, "r²SCAN+rVV10": 0.12, "optB88-vdW": 0.09, "RPBE": 0.12}, {"member": "θ-CuAl₂(101)", "rev-vdW-DF2": 0.12, "r²SCAN+rVV10": -0.02, "optB88-vdW": 0.17, "RPBE": 0.14}], "agreement": {"margin": 0.05, "all methods but RPBE": {"on_each_member's_sign": {"agree": 18, "disagree": 0, "too_close_to_tell": 6}, "on_each_pair's_order": {"agree": 231, "disagree": 3, "too_close_to_tell": 42}}, "all methods": {"on_each_member's_sign": {"agree": 15, "disagree": 1, "too_close_to_tell": 8}, "on_each_pair's_order": {"agree": 215, "disagree": 22, "too_close_to_tell": 39}}, "r²SCAN+rVV10 against rev-vdW-DF2": {"on_each_member's_sign": {"agree": 18, "disagree": 0, "too_close_to_tell": 6}, "on_each_pair's_order": {"agree": 240, "disagree": 1, "too_close_to_tell": 35}, "mean_difference": 0.0325, "mean_absolute_difference_as_percent_of_the_mean_size": 19.8, "mean_absolute_difference_in_changes_between_members_as_percent_of_their_mean_size": 19.4}, "optB88-vdW against rev-vdW-DF2": {"on_each_member's_sign": {"agree": 21, "disagree": 0, "too_close_to_tell": 3}, "on_each_pair's_order": {"agree": 246, "disagree": 0, "too_close_to_tell": 30}, "mean_difference": 0.02, "mean_absolute_difference_as_percent_of_the_mean_size": 9.6, "mean_absolute_difference_in_changes_between_members_as_percent_of_their_mean_size": 10.0}, "RPBE against rev-vdW-DF2": {"on_each_member's_sign": {"agree": 17, "disagree": 1, "too_close_to_tell": 6}, "on_each_pair's_order": {"agree": 230, "disagree": 16, "too_close_to_tell": 30}, "mean_difference": 0.201, "mean_absolute_difference_as_percent_of_the_mean_size": 59.3, "mean_absolute_difference_in_changes_between_members_as_percent_of_their_mean_size": 38.5}}}, {"quantity": "the barrier, as the rise from the reactants to the highest of them, the top and the products, in eV", "methods_and_checks": ["Plane-wave PAW DFT. rev-vdW-DF2 made the structures and vibrations, from starts that learned potentials proposed, and r²SCAN+rVV10, optB88-vdW and RPBE are single points on those structures. optB88-vdW is close kin to rev-vdW-DF2, so their agreement shows little, and RPBE has no dispersion, so it binds large fragments too weakly. A star marks what is adsorbed. Each fragment is alone in its cell on a clean face, where a film that grows is crowded and rough. Energies are electronic, with no zero-point energy unless they say so. Against 15 barriers of small molecules on Ru, Rh, Ir and NiAl, derived from measurements (three are those of functionals that match molecular beams, one of them RPBE), the mean absolute error was 0.41 eV (46% of the mean size) in rev-vdW-DF2, 0.50 (55%) in r²SCAN+rVV10, 0.35 (39%) in optB88-vdW and 0.16 (18%) in RPBE. On average rev-vdW-DF2 put the 7 from the gas 0.56 eV (77%) too low, the 5 splittings on the surface 0.29 eV (31%) too low and the 3 recombinations 0.28 eV (22%) too high. In rev-vdW-DF2, 29 differences between them of over 0.2 eV (0.87 on average) were 58% off, and 86% had the right sign. So rev-vdW-DF2 missed our pass mark (0.2 eV and 25%, with differences under 50% off and 85% right in sign). RPBE met it. Trends between faces are barely tested. No measured case had a halogen, a precursor or a large ligand, or was on Mo or a silicide. In all 26 whole reactions that were checked against tabulated enthalpies (of metal halides, carbonyls and RuO₄), all four methods put the way from the gaseous precursor to the film too far uphill, by a mean 1.6 to 1.9 eV a molecule (47% to 57% of the mean size). Their spread doesn't show this error, and how it's shared among the steps is unknown."], "members": [{"member": "Al₃Sc(111)", "rev-vdW-DF2": 0.3, "r²SCAN+rVV10": 0.3, "optB88-vdW": 0.29, "RPBE": 0.35}, {"member": "Al₃Ta(110)", "note": "In DFT a rough band between a minimum of the reactants and one of the products showed no saddle above both, so the top is the highest minimum on it.", "rev-vdW-DF2": 0.46, "r²SCAN+rVV10": 0.67, "optB88-vdW": 0.46, "RPBE": 0.5}, {"member": "Al₃Ti(110)", "rev-vdW-DF2": 0.3, "r²SCAN+rVV10": 0.39, "optB88-vdW": 0.3, "RPBE": 0.39}, {"member": "Co(0001)", "note": "The saddle's mode hardly changes the reacting Al–Cl distance, so it's mainly another motion, such as a turn, a slide or an approach to the slab.", "rev-vdW-DF2": 0.0, "r²SCAN+rVV10": 0.06, "optB88-vdW": 0.01, "RPBE": 0.03}, {"member": "CoAl(110)", "rev-vdW-DF2": 0.99, "r²SCAN+rVV10": 1.11, "optB88-vdW": 0.96, "RPBE": 1.2}, {"member": "Cu(111)", "rev-vdW-DF2": 0.47, "r²SCAN+rVV10": 0.48, "optB88-vdW": 0.46, "RPBE": 0.72}, {"member": "D0₂₃-ZrAl₃(110)", "rev-vdW-DF2": 0.22, "r²SCAN+rVV10": 0.3, "optB88-vdW": 0.23, "RPBE": 0.31}, {"member": "Ir(111)", "note": "AlHCl* is 1.05 eV higher in rev-vdW-DF2 in the lowest pose found with no bond past the usual limit. ", "rev-vdW-DF2": 1.38, "r²SCAN+rVV10": 1.54, "optB88-vdW": 1.35, "RPBE": 1.65}, {"member": "IrAl(110)", "note": "AlHCl* is 0.77 eV higher in rev-vdW-DF2 in the lowest pose found with no bond past the usual limit.", "rev-vdW-DF2": 1.09, "r²SCAN+rVV10": 1.27, "optB88-vdW": 1.03, "RPBE": 1.32}, {"member": "Mo(110)", "note": "Further bonds part past its top.", "rev-vdW-DF2": 0.34, "r²SCAN+rVV10": 0.42, "optB88-vdW": 0.37, "RPBE": 0.67}, {"member": "Ni(111)", "rev-vdW-DF2": 0.08, "r²SCAN+rVV10": 0.04, "optB88-vdW": 0.11, "RPBE": 0.16}, {"member": "NiAl(100)", "rev-vdW-DF2": 0.23, "r²SCAN+rVV10": 0.35, "optB88-vdW": 0.24, "RPBE": 0.51}, {"member": "NiAl(110)", "note": "On a rigid slab the saddle has no imaginary mode, so its lowest one is left out of the rates.", "rev-vdW-DF2": 0.62, "r²SCAN+rVV10": 0.7, "optB88-vdW": 0.6, "RPBE": 0.88}, {"member": "Ni₂Al₃(10-11)", "rev-vdW-DF2": 0.23, "r²SCAN+rVV10": 0.28, "optB88-vdW": 0.21, "RPBE": 0.39}, {"member": "Rh(111)", "note": "AlHCl* is 0.83 eV higher in rev-vdW-DF2 in the lowest pose found with no bond past the usual limit. ", "rev-vdW-DF2": 0.96, "r²SCAN+rVV10": 1.03, "optB88-vdW": 0.94, "RPBE": 1.21}, {"member": "RhAl(110)", "note": "AlHCl* is 0.61 eV higher in rev-vdW-DF2 in the lowest pose found with no bond past the usual limit.", "rev-vdW-DF2": 0.81, "r²SCAN+rVV10": 0.94, "optB88-vdW": 0.75, "RPBE": 1.01}, {"member": "Ru(0001)", "rev-vdW-DF2": 0.62, "r²SCAN+rVV10": 0.67, "optB88-vdW": 0.68, "RPBE": 1.06}, {"member": "RuAl(100)", "rev-vdW-DF2": 0.48, "r²SCAN+rVV10": 0.6, "optB88-vdW": 0.47, "RPBE": 0.48}, {"member": "RuAl(110)", "rev-vdW-DF2": 0.78, "r²SCAN+rVV10": 0.89, "optB88-vdW": 0.8, "RPBE": 1.09}, {"member": "W(110)", "rev-vdW-DF2": 0.46, "r²SCAN+rVV10": 0.6, "optB88-vdW": 0.52, "RPBE": 0.91}, {"member": "γ-TiAl(110)", "rev-vdW-DF2": 0.25, "r²SCAN+rVV10": 0.34, "optB88-vdW": 0.25, "RPBE": 0.33}, {"member": "η₂-CuAl(001)", "note": "On a rigid slab the saddle has no imaginary mode, so its lowest one is left out of the rates.", "rev-vdW-DF2": 0.29, "r²SCAN+rVV10": 0.42, "optB88-vdW": 0.29, "RPBE": 0.51}, {"member": "θ-CuAl₂(001)", "rev-vdW-DF2": 0.39, "r²SCAN+rVV10": 0.53, "optB88-vdW": 0.47, "RPBE": 0.55}, {"member": "θ-CuAl₂(101)", "rev-vdW-DF2": 0.37, "r²SCAN+rVV10": 0.32, "optB88-vdW": 0.4, "RPBE": 0.46}], "agreement": {"margin": 0.05, "all methods but RPBE": {"on_each_member's_sign": {"agree": 22, "disagree": 0, "too_close_to_tell": 2}, "on_each_pair's_order": {"agree": 230, "disagree": 3, "too_close_to_tell": 43}}, "all methods": {"on_each_member's_sign": {"agree": 22, "disagree": 0, "too_close_to_tell": 2}, "on_each_pair's_order": {"agree": 215, "disagree": 12, "too_close_to_tell": 49}}, "r²SCAN+rVV10 against rev-vdW-DF2": {"on_each_member's_sign": {"agree": 22, "disagree": 0, "too_close_to_tell": 2}, "on_each_pair's_order": {"agree": 234, "disagree": 2, "too_close_to_tell": 40}, "mean_difference": 0.0888, "mean_absolute_difference_as_percent_of_the_mean_size": 19.1, "mean_absolute_difference_in_changes_between_members_as_percent_of_their_mean_size": 19.2}, "optB88-vdW against rev-vdW-DF2": {"on_each_member's_sign": {"agree": 23, "disagree": 0, "too_close_to_tell": 1}, "on_each_pair's_order": {"agree": 243, "disagree": 0, "too_close_to_tell": 33}, "mean_difference": 0.00292, "mean_absolute_difference_as_percent_of_the_mean_size": 5.0, "mean_absolute_difference_in_changes_between_members_as_percent_of_their_mean_size": 10.3}, "RPBE against rev-vdW-DF2": {"on_each_member's_sign": {"agree": 23, "disagree": 0, "too_close_to_tell": 1}, "on_each_pair's_order": {"agree": 225, "disagree": 5, "too_close_to_tell": 46}, "mean_difference": 0.19, "mean_absolute_difference_as_percent_of_the_mean_size": 37.7, "mean_absolute_difference_in_changes_between_members_as_percent_of_their_mean_size": 37.7}}}]}